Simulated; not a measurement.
{"formula": "ZrTaN", "space_group": "P4/nmm", "property": "vacancy", "of": {"defect": "N vacancy", "charge": 0}, "method": {"name": "r²SCAN supercell, relaxed in a fixed cell", "program": "dft", "known_error": "In 25 pure metals the vacancy's energy was 0.3 eV from the measured one on average and up to 1.1 eV off; no alloy or metallic compound was checked, and of magnetic compounds only two oxides, whose O vacancies were 0.3 and 0.9 eV too high."}, "notes": ["It is in a supercell of 48 atoms that repeats every 9.4 Å.", "In the compound the chemical potential of N is at most its element's, and wherever it is lower, the vacancy costs less by as much.", "The values leave out spin–orbit coupling."], "caution": "Some of these results are doubtful; see the notes after them.", "structure": {"origin_choice": 2, "cell": {"a": 3.34, "c": 7.779}, "sites": [["Zr", "2c", 0.25, 0.25, 0.1442], ["Ta", "2c", 0.25, 0.25, 0.5878], ["N", "2c", 0.25, 0.25, 0.859]], "relaxed_in": "r²SCAN", "starting_structure": "a calculated one from the Alexandria database"}, "values": {"formation_energy_with_its_atom_put_in_its_element_eV": 3.67, "the_same_with_no_atom_moved_eV": 3.99, "element_as": "N₂ molecules", "change_of_net_moment_muB": 0.0}, "ground_state": {"method": "r²SCAN", "program": "dft", "energy_above_hull_meV_per_atom": 33, "magnetic_order": "none"}, "notes_on_the_results": {"notes": ["The energy with no atom moved is rough, since it adds the gain by relaxing as found on the relaxation's coarser k-points.", "Relaxing moves the nearest atoms: 1 Ta by 0.17 Å inwards; 5 Zr by 0.06 Å outwards.", "The final run's finer k-points raised the vacancy's energy by 0.16 eV, which is included. A learned potential (PET-OMat) gave DFT its first guess, and found no other low minimum by pushing the atoms around this vacancy."]}, "run_times": {"this_property": ["The learned potential PET-OMat, relaxations of a supercell with a vacancy (47 atoms, 1 defect position): 17 s on 16 vCPUs (Intel Xeon).", "r²SCAN relaxation in a fixed cell, 2 runs (3×3×3 k-mesh): 21 s (48 atoms, 5 steps) and 27 s (47 atoms, 6 steps) on 16 vCPUs (AMD EPYC).", "r²SCAN single point, 3 runs (47 atoms): from 27 s (3×3×3 k-mesh, spin-polarised) to 63 s (200 k-points) on 16 vCPUs (AMD EPYC), summing to 2.0 min.", "r²SCAN single point, 3 runs: from 4 s (6 atoms, 216 k-points) to 31 s (47 atoms, 3×3×3 k-mesh) on 4 vCPUs, summing to 40 s.", "Together these used 52 vCPU-minutes.", "Its runs, timed or not, include those on the perfect crystal, but not any shared ones behind its element's energy."]}}